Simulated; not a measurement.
{"formula": "Ba2Pd2Al", "space_group": "C2/c", "property": "plasma frequency and Fermi velocity", "method": {"name": "r²SCAN", "program": "The DFT code and BoltzTraP2 26.3.1", "known_error": "In our tests on 28 metals, its plasma frequencies missed the measured ones by 13% in the median and were mostly too high, most of all in the magnets Fe and FeSn, at 1.7 and 2.6 times the measured."}, "notes": ["BoltzTraP2 interpolated the bands from 4365 irreducible k-points. The sums over the Fermi surface are at 300 K, without spin–orbit coupling. The plasma frequency is Drude's, unscreened. All electrons are taken to have one mean free path λ, which isn't calculated. Correlations that make electrons heavier are left out."], "caution": "The crystal's structure or ground state is in some doubt; see the notes after the results.", "values": {"plasma_frequency_eV": 2.37, "rms_fermi_velocity_1e5_m_per_s": 4.62, "resistivity_times_mean_free_path_1e-16_ohm_m2": 43.7, "lowest_plasma_frequency_eV": 1.68, "highest_plasma_frequency_eV": 3.15, "resistivity_times_mean_free_path_along_best_axis_1e-16_ohm_m2": 26.7, "resistivity_times_mean_free_path_along_worst_axis_1e-16_ohm_m2": 71.6}, "structure": {"cell": {"a": 10.845, "b": 6.369, "c": 8.095, "beta": 103.2}, "sites": [["Ba", "8f", 0.1509, 0.1268, 0.1477], ["Pd", "8f", 0.1165, 0.3774, 0.5073], ["Al", "4e", 0, 0.6019, 0.25]], "relaxed_in": "r²SCAN", "starting_structure": "a calculated one from the Alexandria database"}, "ground_state": {"method": "r²SCAN", "program": "dft", "energy_above_hull_meV_per_atom": 29, "magnetic_order": "none"}, "notes_on_the_results": {"notes": ["The plasma frequency is 3.15 eV at 20° from c, 2.02 at 20° from the normal to the bc plane and 1.68 along b, with a root mean square of 2.37. On their own k-mesh, these sums have 0.27 states per eV and atom at the Fermi level.", "The resistivity times λ is 26.7 × 10⁻¹⁶ Ω m² at 21° from c, 58.1 at 7° from [101] and 71.6 along b, with a harmonic mean of 43.7.", "The remaining notes are on the crystal's structure and ground state.", "Another structure of this formula, one from Alexandria in space group R-3m, lies 17 meV per atom below the crystal."]}, "run_times": {"this_property": ["r²SCAN single point with band energies, 13 runs (10 atoms, 192 k-points): from 14 s (bands at 86 k-points) to 79 s (bands at 1,091 k-points) on 16 vCPUs (Intel Xeon), summing to 9.0 min.", "BoltzTraP2, band interpolation and Boltzmann transport, 4 runs (10 atoms, 7 bands): from 3 s (86 irreducible k-points) to 13 s (1,543 irreducible k-points) on 4 vCPUs (AMD EPYC), summing to 22 s.", "BoltzTraP2, band interpolation and Boltzmann transport (10 atoms, 7 bands, 4,365 irreducible k-points): 45 s on 32 vCPUs (Intel Xeon).", "Together these used 2.8 vCPU-hours."]}}